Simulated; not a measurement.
{"formula": "Mn3Sb(PO4)4", "space_group": "Pm", "property": "band gap", "method": {"name": "HSE06, without phonons or spin–orbit coupling, but for the values that name the coupling", "program": "dft", "known_error": "In our tests on 44 magnetic insulators of 3d metals, HSE06 missed the measured gap, mostly an edge of absorption, by 0.7 eV on average, and was usually too wide."}, "notes": ["Whether the gap is direct is judged in the zone of the magnetic cell, which is twice as large as the crystal's primitive cell and folds its bands.", "HSE06 can hold up moments and open a false gap in a compound that is really a metal, as many with one d electron or a mixed valence are.", "That is with the moments along c, and is only an estimate, since a magnet's band edges may be other states in the two methods.", "The remaining notes are on the crystal's structure and ground state.", "r²SCAN+U can choose the wrong magnetic order, or give one to a crystal that really has none."], "caution": "The crystal's structure or ground state is in some doubt; see the notes after the results.", "values": {"band_gap_eV": 1.25, "gap_type": "indirect", "least_direct_gap_eV": 1.33, "band_gap_with_spin_orbit_eV": 1.25, "sizes_of_the_largest_moments_within_atomic_spheres_μB": {"Mn": 4.22}}, "structure": {"cell": {"a": 4.871, "b": 5.96, "c": 9.88, "beta": 89.39}, "sites": [["Mn", "1a", 0, 0, 0], ["Mn", "1a", 0.3376, 0, 0.5055], ["Mn", "1b", 0.5001, 0.5, 0.949], ["Sb", "1b", 0.8454, 0.5, 0.4316], ["P", "1a", 0.5473, 0, 0.821], ["P", "1a", 0.8225, 0, 0.3007], ["P", "1b", 0.0312, 0.5, 0.1299], ["P", "1b", 0.2633, 0.5, 0.6246], ["O", "1a", 0.1217, 0, 0.33], ["O", "1a", 0.2339, 0, 0.8508], ["O", "1a", 0.573, 0, 0.667], ["O", "1a", 0.749, 0, 0.1534], ["O", "1b", 0.1175, 0.5, 0.2881], ["O", "1b", 0.2457, 0.5, 0.7726], ["O", "1b", 0.5686, 0.5, 0.5759], ["O", "1b", 0.7239, 0.5, 0.1318], ["O", "2c", 0.1699, 0.2953, 0.0642], ["O", "2c", 0.1032, 0.305, 0.5496], ["O", "2c", 0.6935, 0.2021, 0.8861], ["O", "2c", 0.6721, 0.2058, 0.3765]], "relaxed_in": "r²SCAN+U (U = 1.7 eV on Mn)", "starting_structure": "a calculated one from the Materials Project"}, "ground_state": {"method": "r²SCAN+U", "program": "dft", "energy_above_hull_meV_per_atom": 77, "band_gap_eV": 0.37, "band_gap_with_spin_orbit_eV": 0.37, "magnetic_order": "antiferromagnetic"}, "notes_on_the_results": {"notes": ["Spin–orbit coupling doesn't change the gap in r²SCAN+U on this structure, and so is taken not to change HSE06's.", "The remaining notes are on the crystal's structure and ground state.", "The crystal's relaxation moved far from the starting structure."]}, "run_times": {"this_property": ["HSE06 single point with band energies (48 atoms, 18 k-points, bands at 6 k-points, spin-polarised): 2.7 min on 32 vCPUs (Intel Xeon)."]}}